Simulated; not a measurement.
{"formula": "Ba3CoSb2O9", "space_group": "P6_3/mmc", "property": "orbital make-up of the electronic states", "method": {"name": "r²SCAN+U (U = 2.3 eV on Co), with Löwdin's projections of the states", "program": "our DFT code", "known_error": "In our tests on eleven compounds of Cr to Ni, VASP's U, which acts on other orbitals than our DFT code's, gave the d states 1 to 9 points more of the valence edge, in one made the lowest empty state another band's, and moved the d states' centre up by up to 0.4 eV and the anion's p down by up to 0.6 in the five where those were compared, while another choice of orbitals often changes a share by 10 to 60% of itself."}, "notes": ["Our DFT code projects the states on free atoms' orbitals, made orthogonal by Löwdin's method, and our own script averages over energy, so counts and shares are approximate.", "A shell's centre is the mean energy of the middle 80% of its filled states, over all its element's atoms, and its marks are the means around their 10% and 90% points. Its count includes its share of the bonds, so a formally empty shell has one too.", "What a shell has below the lowest energy that is counted, as in the 2s bands of N, O and F, is left out, so its count can be short.", "Energies are from the valence-band top, and states are counted down to −12 eV, or −17 for Ba 5p and Sb 5s. A shell may have gaps between its marks, so its centre is a mean and needn't be a level. Weight in a distant band can pull a mark far out, and the centre too.", "The U lowers the filled states of the shell that it acts on and raises the empty ones, so these figures depend on its size.", "The shares of the highest filled and the lowest empty state are means over any states that are degenerate with them. Those within 0.3 eV can differ, since a flatter band nearby can outweigh that state.", "The empty d shell of Ba is projected on for the shares, and not for the counts.", "The d shell of Ba is wide enough to take in part of the neighbours' states, so its weight in the filled states can be too high.", "These states are calculated without spin–orbit coupling, which would split Ba 5p and Sb 5p.", "The remaining notes are on the crystal's structure and ground state.", "In our tests on oxides, the gap in r²SCAN with a U missed measured ones by 0.5 eV on average, and was about as often too wide as too narrow.", "r²SCAN+U can choose the wrong magnetic order, or give one to a crystal that really has none."], "caution": "Some of these results are doubtful; see the notes after them.", "structure": {"cell": {"a": 5.868, "c": 14.514}, "sites": [["Ba", "2b", 0, 0, 0.25], ["Ba", "4f", "1/3", "2/3", 0.0877], ["Co", "2a", 0, 0, 0], ["Sb", "4f", "1/3", "2/3", 0.6518], ["O", "6h", 0.5186, 0.0372, 0.25], ["O", "12k", 0.1696, 0.3392, 0.5844]], "relaxed_in": "r²SCAN+U (U = 2.3 eV on Co)", "starting_structure": "a measured one from the Crystallography Open Database"}, "values": {"filled_shells": {"Ba 5p": {"electrons_per_atom": 5.9, "centre_eV": -11.2, "lower_mark_eV": -11.4, "upper_mark_eV": -10.5}, "Co 3d": {"electrons_per_atom": 7.1, "centre_eV": -2.45, "lower_mark_eV": -5.0, "upper_mark_eV": -0.1}, "Sb 5s": {"electrons_per_atom": 0.7, "centre_eV": -8.25, "lower_mark_eV": -8.7, "upper_mark_eV": -7.0}, "Sb 5p": {"electrons_per_atom": 1.1, "centre_eV": -4.89, "lower_mark_eV": -6.1, "upper_mark_eV": -3.0}, "O 2p": {"electrons_per_atom": 5.2, "centre_eV": -2.54, "lower_mark_eV": -5.8, "upper_mark_eV": -1.0}}, "shares_within_0.3_eV_of_the_valence_band_top_percent": {"Co 3d": 69, "O 2p": 28, "Ba 5d": 1, "the rest": 1}, "shares_within_0.3_eV_of_the_conduction_band_bottom_percent": {"Sb 5s": 26, "O 2p": 22, "Co 3d": 2, "Ba 5d": 1, "the rest": 49}, "shares_of_the_highest_filled_state_percent": {"Co 3d": 65, "O 2p": 32, "Ba 5d": 1, "the rest": 1}, "shares_of_the_lowest_empty_state_percent": {"Sb 5s": 26, "O 2p": 18, "Co 3d": 1, "Ba 5d": 1, "the rest": 54}}, "ground_state": {"method": "r²SCAN+U", "program": "our DFT code", "energy_above_hull_meV_per_atom": 0, "magnetic_order": "antiferromagnetic"}, "notes_on_the_results": {"notes": ["The highest energy at which Ba 5p holds most of the states is −10.90 eV, and the next band begins 1.95 eV above that.", "The rest of the states lies in shells that aren't named, such as most elements' outer s, or in no orbital, as between the atoms. At the conduction-band bottom it is so large that the named shells are a poor description. Most metals' empty p shells aren't projected on, so their neighbours' counts and shares take in part of that weight.", "The remaining notes are on the crystal's structure and ground state.", "The electrons with a U may settle in several states, and this is the lowest that a search found in this cell."]}, "run_times": {"this_property": ["Our DFT code, r²SCAN+U single point with density of states, 2 runs (60 atoms, 45 k-points, 240-point k-mesh for the density of states, spin-polarised): 8.1 to 8.4 min each on 16 vCPUs (AMD EPYC).", "Of these, the runs added for the analysis of the shells (methods run: r²SCAN+U) used 2.2 vCPU-hours.", "Of these, the runs added for the analysis of the band edges (methods run: r²SCAN+U) used 2.2 vCPU-hours.", "A calculation may also rest on runs that weren't added for it."]}}